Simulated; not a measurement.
{"formula": "Tl2BiInBr6", "space_group": "R3", "property": "relaxed structure and formation energy", "method": {"name": "r²SCAN+rVV10", "program": "dft"}, "notes": ["A learned potential took the relaxation's first steps, and DFT finished it. No distortion of lower symmetry was looked for, except any that an order of spins or orbitals brings, so the crystal may be unstable against one.", "The values with spin–orbit coupling rest on a further run, with no atom moved. All the others leave it out. In our tests on four compounds of Pb, formation energies lay 0.12 eV per atom below measured enthalpies on average without the coupling, and 0.03 below with it.", "The hull is built from a list of measured and predicted phases of these elements, in the same method. Most of those were relaxed by a learned potential and then loosely by DFT, which in a few left the potential's cell as it was.", "Without spin–orbit coupling, which lowers free atoms of Tl, Pb, Bi and Po, the cohesive energy is too high.", "A label such as Tl1 counts that element's sites, in the structure's order.", "Our list of phases has no other structure of this formula, so none was compared.", "Without spin–orbit coupling, the gap in r²SCAN+rVV10 of a compound of Pb, Bi or Po can be far wider than the real one, as it is in PbTe and Bi₂Te₃.", "With spin–orbit coupling a gap in r²SCAN+rVV10 is usually too narrow, so it needn't be nearer the real one than the gap without."], "caution": "Some of these results are doubtful; see the notes after them.", "structure": {"cell": {"a": 8.368, "c": 17.529}, "sites": [["Tl", "3a", 0, 0, 0], ["Tl", "3a", 0, 0, 0.4725], ["Bi", "3a", 0, 0, 0.7185], ["In", "3a", 0, 0, 0.2388], ["Br", "9b", 0, 0.399, 0.4653], ["Br", "9b", 0.0768, 0.6802, 0.2847]], "relaxed_in": "r²SCAN+rVV10", "before_relaxation": {"source": "a calculated one from the Alexandria database", "space_group": "R3", "cell": {"a": 8.153, "c": 21.193}, "sites": [["Tl", "3a", 0, 0, 0], ["Tl", "3a", 0, 0, 0.4939], ["Bi", "3a", 0, 0, 0.6983], ["In", "3a", 0, 0, 0.2039], ["Br", "9b", 0.0109, 0.4023, 0.4395], ["Br", "9b", 0.0753, 0.7069, 0.2799]]}}, "values": {"formation_energy_eV_per_atom": -0.83, "energy_above_hull_meV_per_atom": 83, "cohesive_energy_eV_per_atom": 2.71, "band_gap_eV": 2.14, "gap_is_direct": false, "least_direct_gap_eV": 2.31, "density_g_per_cm3": 5.68, "volume_Å3_per_atom": 35.43, "magnetic_order": "none", "formation_energy_with_spin_orbit_eV_per_atom": -0.757, "band_gap_with_spin_orbit_eV": 1.23, "least_direct_gap_with_spin_orbit_eV": 1.25, "dimensions_of_bonding": 3, "is_polar": true, "nearest_neighbours_Å": {"Bi–Br": 2.82, "In–Br": 3.15, "Tl–Br": 3.31}, "neighbours": {"Tl1": "6 Br (3 at 3.31 and 3 at 3.45 Å)", "Tl2": "6 Br (3 at 3.34 and 3 at 3.37 Å)", "Bi": "6 Br (3 at 2.82 and 3 at 2.92 Å) [BiBr₆ octahedron, angles 83 to 99°]", "In": "6 Br (3 at 3.15 and 3 at 3.17 Å)", "Br1": "1 Bi at 2.92 Å, 1 In at 3.17 Å and 2 Tl at 3.34 and 3.45 Å", "Br2": "1 Bi at 2.82 Å, 1 In at 3.15 Å and 2 Tl at 3.31 and 3.37 Å"}, "lowest_mixture_of_other_formulas": [{"formula": "Tl3InBr6", "space_group": "P4_2/m", "share_of_atoms": 0.444, "formation_energy_eV_per_atom": -0.996, "structure_is_by_analogy": true}, {"formula": "Tl2BiBr5", "space_group": "Pnma", "share_of_atoms": 0.267, "formation_energy_eV_per_atom": -0.925, "structure_is_by_analogy": true}, {"formula": "InBr3", "space_group": "C2/m", "share_of_atoms": 0.222, "formation_energy_eV_per_atom": -1.007, "structure_is_from": "the Materials Project"}, {"formula": "Bi", "share_of_atoms": 0.067}], "energy_above_that_mixture_meV_per_atom": 83}, "notes_on_the_results": {"notes": ["The crystal's relaxation moved far from the starting structure.", "Through its 6 Br, Tl1 shares a face with 1 In, edges with 3 Bi, and corners with 6 Tl (Tl–Br–Tl 106 to 124°) and 3 In. Through its 6 Br, Tl2 shares a face with 1 Bi, edges with 3 In, and corners with 6 Tl (Tl–Br–Tl 106 to 124°) and 3 Bi. Through its 6 Br, Bi shares a face with 1 Tl, edges with 3 Tl, and corners with 3 Tl and 6 In. Through its 6 Br, In shares a face with 1 Tl, edges with 3 Tl, and corners with 3 Tl and 6 Bi.", "The formation energy is relative to hcp Tl, rhombohedral Bi, fcc In and solid Br₂.", "No moments survive from a start with parallel spins.", "The band gap is indirect, from Γ to a point near k = (0.35, −0.19, 1.39). The least direct gap lies at a point near k = (0.1, −0.05, 0.06). Here k is in the reciprocal axes of the conventional cell."], "on_the_method": {"known_error": "On compounds with a large volume per atom in our tests, it missed measured formation enthalpies by 0.06 eV per atom and volumes by 1.7% on average. Its competing phases and elements may have used any of our builds. Put on one zero, their energies agreed within 0.13 meV per atom in nine of ten, but about one magnetic run in fifty ended in another state."}}, "run_times": {"relaxation_and_ground_state": ["The learned potential PET-MAD, first guess at the structure, which DFT may not use (10 atoms): 24 s on 4 vCPUs (Intel Xeon).", "r²SCAN+rVV10 single point, 2 runs (10 atoms, 3×3×3 k-mesh): 12 s and 24 s (spin-polarised) on 4 vCPUs (Intel Xeon).", "r²SCAN+rVV10 relaxation, 2 runs (10 atoms, 3×3×3 k-mesh): 15 s (2 steps) and 42 s (13 steps) on 4 vCPUs (Intel Xeon).", "r²SCAN+rVV10 relaxation (10 atoms, 5×5×5 k-mesh, 2 steps): 11 s on 16 vCPUs (Intel Xeon).", "r²SCAN+rVV10 single point with band energies, 3 runs (10 atoms, 3×3×3 k-mesh): from 7 s (bands at 45 k-points) to 11 s (bands at 47 k-points) on 16 vCPUs (Intel Xeon), summing to 26 s.", "r²SCAN+rVV10+SOC single point with band energies, 2 runs (10 atoms, 3×3×3 k-mesh): 10 s (with a search for the band edges over many further k-points) and 11 s (bands at 9 k-points) on 16 vCPUs (Intel Xeon).", "Together these used 23 vCPU-minutes."]}}